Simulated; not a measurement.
{"formula": "KGaH4", "space_group": "Pnma", "property": "point defect", "of": {"defect": "Na on K's site"}, "method": {"name": "r²SCAN supercell at one k-point, searched from several starting structures in PBEsol, corrected for its size, and set against HSE06's band edges", "program": "VASP 6.6.1, with our DFT code for the band edges and the permittivity, and pydefect 0.10.1 for the correction"}, "notes": ["Charges from +2 to −2 were calculated, in a supercell of 96 atoms whose images lie 11.5 Å apart. There, at one mean-value k-point, away from Γ, VASP relaxed 19 defect structures with PBEsol, and then, with r²SCAN, the best at each charge that the defect held. A relaxation stops, often at its first step in the second functional, once it is predicted to gain under 4 meV more in the first or 8 meV in the second, and that gain is counted. One that runs out of steps may have up to 50 meV left. The size correction (after Kumagai and Oba) uses a static permittivity of 6.0 to 8.2 by axis.", "An electron that might trap itself beside it wasn't sought. This Na has its usual valence at a charge of 0, so at −2 the last electrons may be trapped on the host's atoms beside it. This Na has no valence electron left to give once the defect's charge is 0, so at +2 the further holes are on the host's atoms. Only the nearest neighbours are listed, so longer bonds may be left out.", "The remaining notes are on the crystal's structure and ground state.", "The gap in r²SCAN is typically 20 to 30% too narrow, by our tests."], "caution": "Some of these results are doubtful; see the notes after them.", "structure": {"cell": {"a": 8.944, "b": 5.511, "c": 7.213}, "sites": [["K", "4c", 0.1793, 0.25, 0.1651], ["Ga", "4c", 0.0668, 0.25, 0.6905], ["H", "4c", 0.1998, 0.25, 0.546], ["H", "4c", 0.4078, 0.25, 0.904], ["H", "8d", 0.0835, 0.0175, 0.8198]], "relaxed_in": "r²SCAN", "starting_structure": "a measured one, of the deuterated compound, from the Crystallography Open Database"}, "values": {"stable_charges": null, "transition_levels": null, "formation_energy_with_fermi_level_at_valence_band_top_eV": null, "formation_energy_with_fermi_level_in_mid_gap_eV": null}, "ground_state": {"method": "r²SCAN", "program": "our DFT code", "energy_above_hull_meV_per_atom": 0, "magnetic_order": "none"}, "notes_on_the_results": {"notes": ["The band edges are HSE06's, by our DFT code, 6.2 eV apart. Aligned by the mean electrostatic potential, HSE06's valence-band top lies 0.43 eV below r²SCAN's, and its conduction-band bottom 0.26 eV above r²SCAN's, whose gap is 5.54 eV with the supercell's settings. Unless it is said below, a deep level stays put while those edges move, so its depth changes by that edge's shift.", "The defect's levels aren't settled, since at a charge of −2 the whole cell rearranged. Started from the same rearrangement, the perfect supercell gains nothing that matters in PBEsol, so the rearrangement is the defect's own, and reaches too far for this cell.", "The study goes on without counting those runs of the defect, so none of the numbers below is settled. As the Fermi level rises through the gap, the defect's charge goes from +2 to 0, then −2. (+2/0) lies 2.36 eV above the valence-band top and 3.88 eV below the conduction-band bottom. It takes more than one electron at once (negative U), and there the charge +1 lies 0.67 eV higher with its hole self-trapped (and its self-interaction taken out). (0/−2) lies 5.79 eV above the valence-band top and 0.45 eV below the conduction-band bottom. It takes more than one electron at once (negative U), and there the charge −1 lies 0.26 eV higher.", "At a charge of 0, it has 12 H at 2.51 to 3.49 Å, where K had 12 H at 2.75 to 3.34 Å. At a charge of +2, it has 9 H at 2.31 to 2.79 Å, where K had 12 H at 2.75 to 3.34 Å (of which 4 H are now 3.01 to 3.89 Å away), and lies 0.7 Å off the site, and one H atom has moved 3.0 Å towards the defect's site, and two H have formed a bond of 0.79 Å. At a charge of −2, it has 7 H at 2.16 to 3.10 Å, where K had 12 H at 2.75 to 3.34 Å (of which 5 H are now 3.01 to 4.06 Å away), and lies 0.7 Å off the site, and one H atom has moved 1.1 Å off its site.", "Formation energy, not settled: 0.27 eV with the Fermi level in mid-gap (−4.45 eV at the valence-band top and −0.62 eV at the conduction-band bottom), with chemical potentials, counted from the elements at 0 K, of −0.42 eV for Na and −0.77 eV for K, in equilibrium with solid KGaH₂ (structure by analogy) and solid NaGaH₂ from our own calculations. By these energies the crystal can't form from H₂ at 1000 K and 1 bar (−0.71 eV for H), so the growth that needs the least of that gas is taken, whether or not it is the best. Where the energy is below zero, the defect would form until it had moved the Fermi level.", "At a charge of −2 the defect can capture a hole from the valence-band top, which frees 5.54 eV. Its luminescence isn't settled, since its levels aren't, so these numbers are only for information. The atoms then move, by 3.9 amu^½ Å in mass-weighted distance, and give 1.21 eV to phonons, so the emission peaks at 4.32 eV. Of that relaxation, 0.33 eV is the correction for the cell's size, mostly for the ions' polarisation beyond it. The motion and its forces are only those within the cell. By the forces that set off that motion, the phonons' mean energy is 83 meV, and so the Huang–Rhys factor is 15. That makes the band 0.75 eV wide at half its height in the cold, and 0.78 eV at 300 K. The two states' parabolas cross 3.9 eV up, which is the classical barrier to capture without light. Any error in HSE06's gap passes into these energies. This capture is at the level (−1/−2), 5.54 eV above the valence-band top and 0.70 eV below the conduction-band bottom. That isn't among the levels above, since the state at a charge of −1 misses being stable by 0.26 eV where it comes nearest. In that state, with one unpaired electron and 40% of the atoms' spin on one Ga, it has 8 H at 2.38 to 2.96 Å, where K had 12 H at 2.75 to 3.34 Å (of which 4 H are now 3.05 to 3.99 Å away), and lies 0.6 Å off the site, and one H atom has moved 0.8 Å off its site.", "At a charge of +2 and −2 at least one starting structure didn't settle, or rearranged the whole cell, and is left out.", "These further numbers aren't settled. Another state at a charge of −2 isn't counted, since the whole cell rearranged. If it is counted, then by r²SCAN's own states, at +2, +1, 0, −1 and −2, without the trapped one, (0/−2) lies 0.66 eV below the conduction-band bottom.", "The remaining notes are on the crystal's structure and ground state.", "An estimate puts this formula's other structure higher. It rests on a stored DFT result in ABINIT's r²SCAN, shifted by a fit to the scale of our DFT code's r²SCAN. Only the shift depends on a structure that a learned potential relaxed."], "on_the_method": {"known_error": "This sort of defect wasn't checked systematically, but donors' levels deeper than 0.1 eV were 0.4 eV from measured ones on average, and anion vacancies' 0.6 eV; formation energies were 0.5 eV off for Schottky and Frenkel pairs, nearly all in halides, and a like calculation of neutral oxygen vacancies was 0.8 eV off."}}, "run_times": {"this_property": ["Our DFT code, r²SCAN single point (24 atoms, 36 k-points): 10 s on 4 vCPUs (AMD EPYC).", "Our DFT code, HSE06 single point with band energies (24 atoms, 16 k-points, bands at 5 k-points): 77 s on 16 vCPUs (AMD EPYC).", "Our DFT code, r²SCAN single point with band energies (24 atoms, 64 k-points, bands at 4 k-points): 13 s on 4 vCPUs (AMD EPYC).", "Our DFT code, r²SCAN DFPT Γ-point phonons, permittivity and Born charges with their ground state (24 atoms, 36 k-points, further k-points of its own for the field's response): 31 s on 16 vCPUs (AMD EPYC).", "pydefect, finite-size charge corrections, 27 runs: 2 to 5 s each on 4 vCPUs, summing to 76 s.", "Its runs, timed or not, include those on the perfect crystal, and any on an element, but not those behind its hull of competing phases."]}}